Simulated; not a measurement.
{"subject": "a clean grain boundary", "material": "Ta (bcc)", "boundary": "Σ73 (1 1 12)[1-10] symmetric tilt boundary", "method": "Plane-wave PAW DFT in our DFT code, at 0 K, without vibrations or spin–orbit coupling. The cell is a periodic bicrystal of 96 atoms, with two equivalent boundaries about 13 Å apart. r²SCAN relaxed its atoms (to 0.01 eV/Å, from a shaken start in place of the program's test for saddles) and its third vector, with the other two held at r²SCAN's bulk lattice. The boundary's energy is the bicrystal's excess over the perfect crystal, on the same k-points in the plane. The work of separation is the energy to part one boundary into two faces in the same repeat, so it has no plastic work and no larger reconstruction. The faces are as the cut leaves them, and may keep part of the boundary. r²SCAN relaxed the faces on a coarser mesh, and their energy is on the bicrystal's. The values in PBEsol and RPBE are single points on r²SCAN's structures, scaled evenly to each method's own bulk volume. The bicrystal's mesh has 54 k-points, a Gaussian smearing of 0.15 eV is extrapolated to none, and the smooth cutoff's middle is 450 eV in r²SCAN, 450 eV in PBEsol and 450 eV in RPBE. The search for lower electronic states was on for these energies.", "search": "Potentials only proposed the structures. 13,819 trials, many with annealing, varied the grains' slide and the boundary's number of atoms, in repeats of up to 2 coincidence cells. Most ran on the learned potential NEP89, and the learned potential PET-MAD ranked the best. The first two searches, which were independent, did not end on the same energy. r²SCAN relaxed 4 candidates, and this is the lowest that ended soundly, or the simplest within 0.003 J/m² plus 0.7% of it. The cut is the weakest that the potential found among 92 flat and wavy ones, with the two weakest compared in r²SCAN.", "lab_check": "This sort missed its lab check, of clean boundaries in metals. The median of three of our higher-energy boundaries stood for a polycrystal. The energies were measured hot, and ours are at 0 K. Works of separation are unchecked.", "our_tests": "These are of samples from all our crystals. Of 62 boundaries searched again, about three times as long and from other seeds, 4 fell by 3 to 5% in energy and no other by over 1%. In 30, grains 1.7 times as thick changed the energy by 1.3% on average (at most 6.5%), and the excess volume by 0.03 Å (10% of its mean). Relaxing 13 again, with no symmetry and the program's own tolerances and test for saddles, left 12 within 0.5%, while one grain of the other transformed. On six, VASP's r²SCAN was within 3% of our DFT code's in the work of separation, and in the energy within 4%, or 0.003 J/m² for a twin of 0.02.", "geometry": {"relation": "The upper grain is the lower one turned by 180° about the boundary's normal.", "disorientation_deg": 13.4, "lower_grain's_directions": {"x": "[1-10]", "y": "[66-1]"}, "r²SCAN_lattice_constants_A": [3.305, 3.305, 3.305], "in_series": ["symmetric tilt about [1-10], at 13.4° (the tilt angle, which is 0° on (001))"]}, "boundary_energy_J_m2": {"r²SCAN": 0.966, "PBEsol": 0.999, "RPBE": 0.914}, "work_of_separation_J_m2": {"r²SCAN": 4.64, "PBEsol": 4.8, "RPBE": 3.98}, "agreement": "The methods agree on the sign of the boundary's energy, and span 9% of r²SCAN's value. The methods agree on the sign of the work of separation, and span 18% of r²SCAN's value.", "r²SCAN_plain_faces": {"about": "r²SCAN relaxed the perfect crystal's slab, 14 Å thick or more and in its smallest repeat, at the flat cut on this plane that the potential found weakest. Where the grains' planes differ, it's the mean of their two slabs. The work to those faces is the work of that cleaving less the boundary's energy.", "work_of_cleaving_the_perfect_crystal_J_m2": 5.59, "work_of_separation_to_those_faces_J_m2": 4.63}, "r²SCAN_form": {"about": "A bond joins atoms within 3.99 Å. An atom is disturbed if its nearest shells, of twelve or more atoms, lie, as a root mean square, over a tenth of the shortest bond from their places in either grain. A hole's radius is the distance from its middle to the nearest nucleus. Counts are for one boundary.", "excess_volume_A3_per_A2": 0.05, "repeat_in_coincidence_cells": 1, "repeat's_area_A2": 66.0, "the_boundary's_plane_is": "no mirror or glide plane", "disturbed_atoms_per_nm2": 28.8, "net_bonds_missing_per_nm2": 0.0, "bonds_cut_in_separation_per_nm2": 60.6, "shortest_distances_A": {"bicrystal": {"Ta–Ta": 2.6}, "bulk": {"Ta–Ta": 2.86}}, "roomiest_hole's_radius_A": {"bicrystal": 2.06, "bulk": 1.85}}, "r²SCAN_sites": {"about": "The 12 most disturbed of the boundary's unlike sites, and then the bulk's.", "columns": ["element", "height_over_the_boundary_A", "in_each_repeat", "bonds", "shortest_bond_A", "mean_bond_A", "voronoi_volume_A3", "bader_charge_e"], "rows": [["Ta", 0.2, 1, 13, 2.6, 3.02, 17.2, -0.15], ["Ta", -0.54, 1, 13, 2.6, 3.01, 17.2, -0.14], ["Ta", 0.24, 1, 14, 2.75, 3.11, 19.1, 0.03], ["Ta", 0.95, 1, 13, 2.6, 3.01, 17.4, -0.12], ["Ta", -0.65, 1, 14, 2.75, 3.12, 19.1, 0.03], ["Ta", -1.29, 1, 13, 2.6, 3.01, 17.5, -0.1], ["Ta", 1.14, 1, 15, 2.75, 3.17, 19.1, 0.03], ["Ta", 1.71, 1, 14, 2.61, 3.07, 17.7, -0.07], ["Ta", -1.54, 1, 15, 2.75, 3.17, 19.0, 0.02], ["Ta", -2.06, 1, 14, 2.62, 3.07, 17.8, -0.04], ["Ta", 2.03, 1, 15, 2.76, 3.16, 18.8, 0.02], ["Ta", 2.49, 1, 14, 2.63, 3.06, 17.9, -0.02], ["Ta", "bulk", null, 14, 2.86, 3.05, 18.0, 0.0]]}, "r²SCAN_other_forms": [{"repeat_in_coincidence_cells": 1, "boundary_energy_J_m2": 1.012, "excess_volume_A3_per_A2": 0.05}, {"repeat_in_coincidence_cells": 1, "boundary_energy_J_m2": 1.028, "excess_volume_A3_per_A2": 0.02}], "r²SCAN_structure": {"about": "The relaxed bicrystal, in Cartesian Å. One boundary lies at z = 13.18, and the other at about 0.", "cell": [[4.674, 0.0, 0.0], [-2.337, 14.118, 0.0], [0.0, 0.0, 26.361]], "atoms": ["Ta 2.36 12.48 0.20", "Ta 2.36 0.65 0.23", "Ta 0.03 2.90 0.24", "Ta 3.37 5.37 0.95", "Ta 1.06 7.68 1.08", "Ta -1.32 9.95 1.14", "Ta 0.25 12.33 1.71", "Ta 0.19 0.57 1.92", "Ta 2.60 2.84 2.03", "Ta 0.82 5.17 2.49", "Ta 3.24 7.55 2.74", "Ta 0.82 9.82 2.90", "Ta -1.92 12.13 3.28", "Ta 2.67 0.40 3.56", "Ta 0.41 2.67 3.76", "Ta 3.04 4.99 4.08", "Ta 0.77 7.35 4.37", "Ta 3.05 9.64 4.61", "Ta 0.50 11.96 4.89", "Ta 0.44 0.18 5.19", "Ta 2.83 2.49 5.44", "Ta 0.65 4.81 5.71", "Ta 3.04 7.14 6.00", "Ta 0.66 9.45 6.27", "Ta -1.82 11.77 6.54", "Ta 0.47 14.09 6.81", "Ta 0.52 2.30 7.10", "Ta 3.00 4.62 7.36", "Ta 0.71 6.93 7.63", "Ta 3.00 9.27 7.92", "Ta 0.48 11.58 8.19", "Ta -1.92 13.88 8.44", "Ta 2.82 2.12 8.73", "Ta 0.73 4.43 9.03", "Ta 3.14 6.71 9.26", "Ta 0.72 9.09 9.54", "Ta 2.72 11.40 9.89", "Ta 0.30 13.67 10.07", "Ta 0.38 1.94 10.34", "Ta 3.20 4.25 10.76", "Ta 0.95 6.52 10.89", "Ta -1.46 8.90 11.12", "Ta 0.21 11.25 11.64", "Ta -2.19 13.52 11.72", "Ta 2.52 1.73 11.89", "Ta 1.08 4.16 12.53", "Ta 3.44 6.42 12.56", "Ta 1.09 8.71 12.64", "Ta -0.03 1.63 13.39", "Ta -0.02 13.47 13.41", "Ta 2.30 11.21 13.43", "Ta -1.03 8.75 14.13", "Ta 1.28 6.44 14.26", "Ta 3.66 4.17 14.32", "Ta 2.09 1.79 14.90", "Ta 2.15 13.55 15.10", "Ta -0.26 11.28 15.21", "Ta 1.51 8.95 15.67", "Ta -0.91 6.57 15.92", "Ta 1.52 4.30 16.09", "Ta 4.25 1.99 16.46", "Ta -0.33 13.72 16.74", "Ta 1.93 11.44 16.94", "Ta -0.70 9.13 17.26", "Ta 1.56 6.77 17.55", "Ta -0.71 4.48 17.79", "Ta 1.84 2.16 18.07", "Ta 1.90 13.93 18.37", "Ta -0.49 11.63 18.62", "Ta 1.68 9.31 18.89", "Ta -0.70 6.98 19.18", "Ta 1.68 4.67 19.45", "Ta 4.16 2.35 19.72", "Ta 1.86 0.03 19.99", "Ta 1.82 11.82 20.28", "Ta -0.67 9.50 20.54", "Ta 1.62 7.19 20.81", "Ta -0.66 4.85 21.10", "Ta 1.86 2.54 21.37", "Ta 4.25 0.24 21.62", "Ta -0.49 12.00 21.92", "Ta 1.60 9.69 22.21", "Ta -0.81 7.40 22.44", "Ta 1.61 5.03 22.72", "Ta -0.38 2.72 23.07", "Ta 2.04 0.45 23.25", "Ta 1.95 12.18 23.52", "Ta -0.86 9.86 23.94", "Ta 1.39 7.59 24.07", "Ta 3.80 5.22 24.30", "Ta 2.13 2.87 24.82", "Ta 4.53 0.60 24.90", "Ta -0.19 12.39 25.07", "Ta 1.26 9.96 25.71", "Ta -1.10 7.70 25.74", "Ta 1.25 5.41 25.82"]}, "notes_on_the_results": {"doubts": ["In r²SCAN the cleaved cell is spin-polarised."]}, "run_times": ["search for the boundary's low forms, on the learned potential NEP89 (in LAMMPS) and the learned potential PET-MAD, 4 runs: 963 to 1,300 s each on 16 vCPUs (AMD EPYC, Intel Xeon).", "r²SCAN relaxation of the bulk, in our DFT code (1 atoms): 16 s on 16 vCPUs (AMD EPYC).", "r²SCAN relaxation of one form of the boundary, with single points of it and of the perfect crystal, in our DFT code, 3 runs (88 to 96 atoms): 476 to 2,039 s each on 16 vCPUs (AMD EPYC 9R45, Intel Xeon).", "r²SCAN relaxation of one form of the boundary, with single points of it and of the perfect crystal, in our DFT code (88 atoms): 43 s on one H100.", "r²SCAN single points of the bicrystal and the perfect crystal, in our DFT code, 3 runs (88 to 96 atoms): 96 to 124 s each on one H100.", "search for the weakest cut, on the learned potential PET-MAD (96 atoms): 51 s on 16 vCPUs (Intel Xeon).", "r²SCAN relaxation and single point of the cleaved cell, in our DFT code, 3 runs (52 to 96 atoms): 69 to 409 s each on one H100.", "PBEsol relaxation of the bulk, in our DFT code (1 atoms): 15 s on 16 vCPUs (AMD EPYC).", "PBEsol single points of the bicrystal and the perfect crystal, in our DFT code (96 atoms): 54 s on one H100.", "PBEsol single point of the cleaved cell, in our DFT code (96 atoms): 54 s on one H100.", "RPBE relaxation of the bulk, in our DFT code (1 atoms): 19 s on 16 vCPUs (AMD EPYC).", "RPBE single points of the bicrystal and the perfect crystal, in our DFT code (96 atoms): 40 s on one H100.", "RPBE single point of the cleaved cell, in our DFT code (96 atoms): 51 s on one H100.", "search for the perfect crystal's weakest flat cut, on the learned potential PET-MAD (52 atoms): 38 s on 8 vCPUs (AMD EPYC)."]}